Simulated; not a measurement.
{"formula": "BaRe2O8·H2O", "space_group": "P-1", "property": "surface energy and band edges", "of": {"face": "(0 0 1)", "terminations": ["O, with O at 0.32 Å, O at 0.62 Å and Re at 0.85 Å beneath it as cut", "2 H, with 2 O at 0.55 Å beneath it as cut"]}, "method": {"name": "r²SCAN on a slab, with HSE06 for the band edges that are marked so", "program": "dft", "known_error": "In our tests on ten faces, ionisation energies were on average 0.4 eV off in HSE06 and 0.8 in r²SCAN, and up to 1.1 and 1.7 too low (MgO), and seven faces' affinities 0.3 and 0.4 eV off on average, and up to 0.9 and 1.2; the surface energy is untested."}, "notes": ["The cut breaks 7.3 Ba–O (2.83 to 3.11 Å) bonds per nm², besides 3.7 H···O (1.87 to 2.00 Å) hydrogen bonds, for the two new faces together.", "The slab's two sides differ, so its energy and stress are their means, and any pair of numbers is in the order of the terminations.", "The slab is bare and stoichiometric. A learned potential (PET-OMat) chose its cut and starting positions, from which r²SCAN relaxed it, with its middle held. A reconstruction may have been missed.", "The values leave out spin–orbit coupling.", "The remaining notes are on the crystal's structure and ground state.", "The gap in r²SCAN is typically 20 to 30% too narrow, by our tests."], "caution": "Some of these results are doubtful; see the notes after them.", "values": {"mean_surface_energy_J_per_m2": 0.22, "ionisation_energy_eV": [7.8, 7.41], "electron_affinity_eV": [3.27, 2.87], "ionisation_energy_hse06_eV": [8.56, 8.16], "electron_affinity_hse06_eV": [2.95, 2.55], "mean_tensile_surface_stress_averaged_over_directions_N_per_m": 0.0, "outer_atoms_move_out_from_slab_middle_A": [{"O": 0.13}, {"H": {"least": -1.06, "greatest": -0.04}}]}, "structure": {"cell": {"a": 7.324, "b": 7.461, "c": 15.476, "alpha": 90.22, "beta": 95.51, "gamma": 91.1}, "sites": [["Ba", "2i", 0.2234, 0.3026, 0.3633], ["Ba", "2i", 0.2273, 0.6716, 0.8625], ["Re", "2i", 0.2322, 0.7925, 0.4945], ["Re", "2i", 0.2372, 0.1924, 0.9863], ["Re", "2i", 0.273, 0.6329, 0.1457], ["Re", "2i", 0.3179, 0.3465, 0.6499], ["O", "2i", 0.0116, 0.915, 0.7549], ["O", "2i", 0.0795, 0.861, 0.5659], ["O", "2i", 0.0802, 0.162, 0.0617], ["O", "2i", 0.1255, 0.6296, 0.4269], ["O", "2i", 0.1413, 0.3212, 0.9014], ["O", "2i", 0.1518, 0.4743, 0.201], ["O", "2i", 0.1973, 0.5161, 0.6948], ["O", "2i", 0.2059, 0.6144, 0.0364], ["O", "2i", 0.248, 0.3231, 0.5413], ["O", "2i", 0.2392, 0.8498, 0.1803], ["O", "2i", 0.2796, 0.1427, 0.6994], ["O", "2i", 0.2986, -0.0107, 0.9453], ["O", "2i", 0.3013, 0.9706, 0.4335], ["O", "2i", 0.42, 0.7036, 0.5547], ["O", "2i", 0.4309, 0.2966, 0.0373], ["O", "2i", 0.4492, 0.6058, 0.3396], ["O", "2i", 0.4954, 0.4085, 0.8389], ["O", "2i", 0.4842, 0.1434, 0.2437], ["H", "2i", 0.0589, 0.0067, 0.2108], ["H", "2i", 0.0909, 0.9967, 0.7255], ["H", "2i", 0.4043, 0.0629, 0.207], ["H", "2i", 0.4375, 0.9409, 0.723]], "relaxed_in": "r²SCAN", "starting_structure": "a measured one from the Crystallography Open Database", "slab": {"atoms": 112, "thickness_A": 30.8, "surface_cell": {"a": 7.32, "b": 7.46, "gamma": 91.1}}}, "ground_state": {"method": "r²SCAN", "program": "dft", "energy_above_hull_meV_per_atom": 0, "magnetic_order": "none"}, "notes_on_the_results": {"notes": ["Relaxing moves H atoms by up to 2.2 Å, so the values are of a face that has rearranged, and may no longer end as it was cut.", "Another cut of this face gives 0.21 J/m², as the mean of its two sides."]}, "run_times": {"this_property": ["The learned potential PET-OMat, first guess at the structure, which DFT may not use (56 atoms): 22 s on 4 vCPUs (AMD EPYC).", "The learned potential PET-OMat, screening and relaxations of candidate slabs, 4 runs: from 6.5 min (at most 128 atoms, 1 face) to 25 min (at most 128 atoms, 11 faces) on 16 vCPUs (AMD EPYC), summing to 47 min.", "r²SCAN relaxation in a fixed cell, 7 runs (cell with vacuum): from 83 s (56 atoms, 9 k-points, 10 steps) to 5.6 min (112 atoms, 6 k-points, 9 steps) on 16 vCPUs (Intel Xeon), summing to 23 min.", "r²SCAN single point, 15 runs: from 16 s (56 atoms, 4 k-points, cell with vacuum) to 2.2 min (168 atoms, 6 k-points, cell with vacuum) on 16 vCPUs (Intel Xeon), summing to 15 min.", "r²SCAN single point with band energies, 5 runs: from 12 s (56 atoms, 9 k-points, bands at 1 k-point) to 4.0 min (112 atoms, 9 k-points, bands at 20 k-points, cell with vacuum) on 16 vCPUs, summing to 10 min.", "HSE06 single point with band energies (56 atoms, 9 k-points, bands at 4 k-points): 66 s on 32 vCPUs (Intel Xeon).", "HSE06 single point, 3 runs (cell with vacuum): from 76 s (56 atoms, 4 k-points) to 3.2 min (112 atoms, 2 k-points) on 16 vCPUs (Intel Xeon), summing to 6.1 min.", "Together these used 27 vCPU-hours.", "These runs were for 4 cuts of its faces together."]}}